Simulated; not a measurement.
{"formula": "Tl2MgGeCl6", "space_group": "R-3", "property": "electric field gradients and quadrupole couplings", "method": {"name": "r²SCAN+rVV10", "program": "dft", "known_error": "In our tests on 74 crystals, 83 quadrupole couplings of various elements lay typically 10% from the measured ones, and within 25% four times in five, though small ones can be far off."}, "notes": ["The gradients are for atoms at rest. Vzz is the tensor's principal value of largest size. A coupling is the size of eQVzz/h, for the isotope's tabulated quadrupole moment Q (Stone, IAEA, INDC(NDS)-0833, 2021).", "Spin–orbit coupling is left out, which can move the gradients at and beside Tl. In our tests it moved some heavy elements' by next to nothing, and Bi's in Bi₂Se₃ by over half.", "We haven't compared a gradient at Tl with measurement, so the known error doesn't cover it.", "The remaining notes are on the crystal's structure and ground state.", "Without spin–orbit coupling, the gap in r²SCAN+rVV10 of a halide of Tl or Pb is typically about 10% too narrow."], "values": {"sites": {"Tl": {"Vzz_1e21_V_per_m2": 4.66, "asymmetry": 0.0}, "Mg": {"Vzz_1e21_V_per_m2": 0.101, "asymmetry": 0.0, "isotope": "25Mg", "quadrupole_coupling_size_MHz": 0.486, "highest_NQR_line_MHz": 0.146}, "Ge": {"Vzz_1e21_V_per_m2": 0.46, "asymmetry": 0.0, "isotope": "73Ge", "quadrupole_coupling_size_MHz": 2.18, "highest_NQR_line_MHz": 0.363}, "Cl": {"Vzz_1e21_V_per_m2": 8.7, "asymmetry": 0.05, "Vzz_axis": "along its bonds to Ge and Mg", "isotope": "35Cl", "quadrupole_coupling_size_MHz": 17.2, "highest_NQR_line_MHz": 8.6}}}, "structure": {"cell": {"a": 7.202, "c": 17.19}, "sites": [["Tl", "6c", 0, 0, 0.2485], ["Mg", "3a", 0, 0, 0], ["Ge", "3b", 0, 0, 0.5], ["Cl", "18f", 0.0114, 0.4505, 0.7487]], "relaxed_in": "r²SCAN+rVV10", "starting_structure": "a calculated one from the Alexandria database"}, "ground_state": {"method": "r²SCAN+rVV10", "program": "dft", "energy_above_hull_meV_per_atom": 46, "magnetic_order": "none"}, "notes_on_the_results": {"notes": ["Among the atoms of Cl, Vzz lies along 3 different directions.", "By Löwdin's projections, Cl's p orbital along the axis of Vzz holds 1.76 electrons, and the two across it 1.89 each on average. These counts move charge from anions to cations, so they compare only between sites with like neighbours, and to about 0.03 electron. In our tests an imbalance of under 0.2 electron followed the gradient poorly."]}, "run_times": {"this_property": ["r²SCAN+rVV10 single point with electric field gradients (10 atoms, 162 k-points): 31 s on 4 vCPUs (Intel Xeon).", "r²SCAN+rVV10 single point (10 atoms, 162 k-points): 26 s on 4 vCPUs (Intel Xeon).", "Together these used 3.8 vCPU-minutes."]}}